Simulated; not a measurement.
{"formula": "Sr4CoMn2O9", "space_group": "P1", "property": "refractive index and optical absorption", "method": {"name": "r²SCAN+U by independent particles, moved to HSE06's gap, without excitons, local fields, phonons or spin–orbit coupling", "program": "dft", "known_error": "We have no test on magnets, and in our tests on 54 other crystals with direct gaps over 1.2 eV, it missed the refractive index measured below the gap by 3% on average."}, "notes": ["In a magnet one shift for all transitions is crude, and those within an ion's own shell, which colour many such crystals, are missing.", "The onsets share the error of HSE06's gap. In our tests on 44 magnetic insulators of 3d metals, HSE06 missed the measured gap, mostly an edge of absorption, by 0.7 eV on average, and was usually too wide.", "Coordinates of k are in the reciprocal axes of the conventional cell.", "The remaining notes are on the crystal's structure and ground state.", "In our tests on oxides, the gap in r²SCAN with a U missed measured ones by 0.5 eV on average, and was about as often too wide as too narrow.", "r²SCAN+U can choose the wrong magnetic order, or give one to a crystal that really has none.", "With a U, an order of the d orbitals can distort a crystal far more than it really does."], "caution": "The crystal's structure or ground state is in some doubt; see the notes after the results.", "values": {"refractive_index_at_long_wavelengths": 2.08, "electronic_permittivity": 4.33, "refractive_index_at_589_nm": 2.15, "refractive_index_at_589_nm_by_polarisation": {"nearly perpendicular to the ac plane": 2.11, "at 3° from c": 2.11, "along a": 2.24}, "birefringence_at_long_wavelengths": 0.114, "birefringence_at_589_nm": 0.135, "abbe_number": 20, "onset_of_direct_absorption_at_1_per_μm_eV": 3.76, "onset_above_band_gap_eV": 0.23, "onset_of_direct_absorption_at_10_per_μm_eV": 4.42, "direct_absorption_at_589_nm_per_μm": 0, "efficiency_of_an_ideal_solar_cell_0.5_μm_thick_by_direct_absorption_percent": 0.5}, "structure": {"cell": {"a": 7.796, "b": 9.582, "c": 9.584, "alpha": 60.03, "beta": 89.94, "gamma": 89.97}, "sites": [["Sr", "1a", 0, 0, 0], ["Sr", "1a", 0.0004, 0.2844, 0.3549], ["Sr", "1a", 0.2467, 0.974, 0.3633], ["Sr", "1a", 0.249, 0.6487, 0.0162], ["Sr", "1a", 0.2498, 0.3028, 0.6912], ["Sr", "1a", 0.4962, 0.3105, 0.3807], ["Sr", "1a", 0.4962, 0.9505, 0.025], ["Sr", "1a", 0.4976, 0.6658, 0.6656], ["Sr", "1a", 0.7473, 0.3346, 0.691], ["Sr", "1a", 0.7482, 0.618, 0.0471], ["Sr", "1a", 0.7499, 0.974, 0.3326], ["Sr", "1a", 0.9992, 0.6418, 0.7141], ["Co", "1a", 0.5089, 0.3069, 0.0285], ["Co", "1a", 0.746, 0.9807, 0.6897], ["Co", "1a", 0.9878, 0.637, 0.3573], ["Mn", "1a", 0.0851, 0.9755, 0.6894], ["Mn", "1a", 0.1736, 0.3095, 0.0222], ["Mn", "1a", 0.323, 0.6429, 0.3564], ["Mn", "1a", 0.4114, 0.9748, 0.6903], ["Mn", "1a", 0.6531, 0.6427, 0.3564], ["Mn", "1a", 0.8435, 0.3089, 0.0227], ["O", "1a", 0.0064, 0.4562, 0.0392], ["O", "1a", 0.0066, 0.1459, 0.17], ["O", "1a", 0.0066, 0.3251, 0.8597], ["O", "1a", 0.1857, 0.4796, 0.371], ["O", "1a", 0.1861, 0.6582, 0.504], ["O", "1a", 0.1871, 0.7914, 0.1935], ["O", "1a", 0.2479, 0.9757, 0.8414], ["O", "1a", 0.249, 0.1273, 0.5382], ["O", "1a", 0.2487, 0.824, 0.6898], ["O", "1a", 0.3098, 0.472, 0.8739], ["O", "1a", 0.3105, 0.1615, 0.0072], ["O", "1a", 0.3108, 0.2952, 0.1854], ["O", "1a", 0.49, 0.4953, 0.5197], ["O", "1a", 0.4903, 0.6258, 0.2096], ["O", "1a", 0.4902, 0.8055, 0.3403], ["O", "1a", 0.548, 0.8111, 0.8464], ["O", "1a", 0.5497, 0.1315, 0.6984], ["O", "1a", 0.5508, 0.9821, 0.5276], ["O", "1a", 0.7047, 0.2932, 0.1903], ["O", "1a", 0.7057, 0.1579, 0.0067], ["O", "1a", 0.7056, 0.4753, 0.8719], ["O", "1a", 0.7909, 0.6586, 0.5073], ["O", "1a", 0.7914, 0.7935, 0.19], ["O", "1a", 0.7919, 0.4749, 0.3724], ["O", "1a", 0.9449, 0.1382, 0.6816], ["O", "1a", 0.946, 0.8205, 0.8515], ["O", "1a", 0.9489, 0.9676, 0.5335]], "relaxed_in": "r²SCAN+U (U = 2.3 eV on Co and 1.7 eV on Mn)", "starting_structure": "a calculated one from the Materials Project"}, "ground_state": {"method": "r²SCAN+U", "program": "dft", "energy_above_hull_meV_per_atom": 0, "magnetic_order": "ferrimagnetic", "kind_of_order_is_decided_in_this_method": false}, "notes_on_the_results": {"notes": ["Every transition is moved up by 1.01 eV, which makes the least direct gap 3.59 eV, as in HSE06. The band gap in HSE06 is 3.52 eV, and without phonons nothing is absorbed between the two.", "The transition across r²SCAN+U's least direct gap, at the zone-boundary point k = (0.5, 0, 0.5), is forbidden or nearly so: its Kane energy 2|p|²/m is under 0.01 eV. The first transition at that point whose mean Kane energy is 1 eV or more lies 1.13 eV higher.", "The polarisations' onsets lie close together: their spread, from where one reaches 1 per μm to where all do, is 0.08 eV.", "Up to 11 eV, the mean ε₂, smoothed, has peaks of 4.2 at 4.7 eV, 5.3 at 6.4 eV, 4.9 at 6.9 eV and 4.0 at 8.3 eV.", "The remaining notes are on the crystal's structure and ground state.", "The crystal's structure is within 0.1 Å of space group C2.", "The crystal's relaxation began in space group P321 with 48 atoms in the primitive cell, and didn't keep that symmetry.", "The magnetic order is undecided, since the lowest states are too close to rank with confidence."]}, "run_times": {"this_property": ["HSE06 single point with band energies (48 atoms, 18 k-points, bands at 7 k-points, spin-polarised): 6.8 min on 32 vCPUs (AMD EPYC).", "r²SCAN+U single point with independent-particle optics, 2 runs (48 atoms, 64 k-points, spin-polarised): 20 min (1 k-point for the optics, 178 empty bands) and 1.7 h (241 empty bands) on 16 vCPUs (AMD EPYC).", "Together these used 36 vCPU-hours."]}}